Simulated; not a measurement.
{"formula": "LaInO3", "space_group": "Imma", "property": "effective masses", "method": {"name": "r²SCAN without spin–orbit coupling or phonons, as the bare bands' conductivity masses, averaged over each edge's carriers at 300 K", "program": "The DFT code and BoltzTraP2 26.3.1", "known_error": "In our tests against HSE06 with spin–orbit coupling, r²SCAN's mean masses were 8% off for the electrons of 12 semiconductors and 13% off for the holes of nine, which were mostly too light."}, "notes": ["A carrier's mass is the harmonic mean over directions.", "The distance to the next band is the least at one k-point, among the states within 0.1 eV of the edge.", "Coordinates of k are in the reciprocal axes of the conventional cell.", "The remaining notes are on the crystal's structure and ground state.", "The gap in r²SCAN is typically 20 to 30% too narrow, by our tests."], "values": {"electron_mass_mₑ": 0.46, "electron_masses_by_direction_mₑ": {"along a": 0.37, "along b": 0.45, "along c": 0.62}, "electron_density_of_states_mass_mₑ": 0.46, "effective_density_of_conduction_states_at_300_K_per_cm3": 7.9e+18, "conduction_bottom_at": "Γ", "distance_to_the_next_conduction_band_eV": 1.13, "hole_mass_mₑ": 0.97, "hole_masses_by_direction_mₑ": {"along a": 0.54, "along c": 0.81, "along b": 36}, "hole_density_of_states_mass_mₑ": 2.4, "effective_density_of_valence_states_at_300_K_per_cm3": 9.5e+19, "valence_top_at": "zone-boundary point k = (0, 1, 0)", "distance_to_the_next_valence_band_eV": 0.16}, "structure": {"cell": {"a": 5.817, "b": 8.357, "c": 5.814}, "sites": [["La", "4e", 0, 0.25, 0.4788], ["In", "4a", 0, 0, 0], ["O", "4e", 0, 0.25, 0.8807], ["O", "8g", 0.25, 0.0697, 0.25]], "relaxed_in": "r²SCAN", "starting_structure": "a calculated one from the Alexandria database"}, "ground_state": {"method": "r²SCAN", "program": "dft", "energy_above_hull_meV_per_atom": 31, "magnetic_order": "none"}, "notes_on_the_results": {"notes": ["The remaining notes are on the crystal's structure and ground state.", "The crystal lies 31 meV per atom above another structure of this formula, a measured one (COD 2013696) in space group Pnma."]}, "run_times": {"this_property": ["r²SCAN single point with band energies, 2 runs (10 atoms, 72 k-points): 9 s (bands at 64 k-points) and 10 s (bands at 60 k-points) on 4 vCPUs (AMD EPYC).", "r²SCAN single point with band energies, 4 runs (10 atoms, 72 k-points): from 6 s (bands at 320 k-points) to 10 s (bands at 281 k-points) on 16 vCPUs (AMD EPYC), summing to 33 s.", "BoltzTraP2, band interpolation and Boltzmann transport (10 atoms, 4 bands, 632 irreducible k-points): 31 s on 4 vCPUs (AMD EPYC).", "Together these used 12 vCPU-minutes."]}}